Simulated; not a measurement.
{"formula": "Ba2TiOF6", "space_group": "Cc", "property": "point defect", "of": {"defect": "F on O's site"}, "method": {"name": "r²SCAN supercell at one k-point, searched from several starting structures in PBEsol, corrected for its size, and set against HSE06's band edges", "program": "VASP 6.6.1, with our DFT code for the band edges and the permittivity, and pydefect 0.10.1 for the correction", "known_error": "This sort of defect wasn't checked systematically, but donors' levels deeper than 0.1 eV were 0.4 eV from measured ones on average, and anion vacancies' 0.6 eV; formation energies were 0.5 eV off for Schottky and Frenkel pairs, nearly all in halides, and a like calculation of neutral oxygen vacancies was 0.8 eV off."}, "notes": ["Charges from +1 to −1 were calculated, in a supercell of 80 atoms whose images lie 11.4 Å apart. There, at one mean-value k-point, away from Γ, VASP relaxed ten defect structures with PBEsol, and then, with r²SCAN, the best at each charge that the defect held. A relaxation stops, often at its first step in the second functional, once it is predicted to gain under 4 meV more in the first or 8 meV in the second, and that gain is counted. One that runs out of steps may have up to 50 meV left. The size correction (after Kumagai and Oba) uses a static permittivity of 10.6 to 13.0 by axis.", "Only the nearest neighbours are listed, so longer bonds may be left out.", "The remaining notes are on the crystal's structure and ground state.", "In a wide-gap oxide of Ti, V, Nb, Ta, Mo or W, the gap in r²SCAN is typically 0 to 15% below the measured edge of absorption, by our tests."], "caution": "Some of these results are doubtful; see the notes after them.", "values": {"stable_charges": null, "transition_levels": null, "formation_energy_with_fermi_level_at_valence_band_top_eV": null, "formation_energy_with_fermi_level_in_mid_gap_eV": null}, "structure": {"cell": {"a": 11.411, "b": 9.306, "c": 7.224, "beta": 126.73}, "sites": [["Ba", "4a", 0, 0.1203, 0], ["Ba", "4a", 0.2027, 0.3265, 0.655], ["Ti", "4a", 0.3767, 0.0063, 0.569], ["O", "4a", 0.3723, 0.0632, 0.7934], ["F", "4a", 0.0018, 0.1456, 0.3719], ["F", "4a", 0.0584, 0.4053, 0.1771], ["F", "4a", 0.1872, 0.0863, 0.8903], ["F", "4a", 0.2814, 0.1823, 0.3906], ["F", "4a", 0.3165, 0.4585, 0.0477], ["F", "4a", 0.4769, 0.1687, 0.209]], "relaxed_in": "r²SCAN", "starting_structure": "a measured one from the Crystallography Open Database"}, "ground_state": {"method": "r²SCAN", "program": "our DFT code", "energy_above_hull_meV_per_atom": 7, "magnetic_order": "none"}, "notes_on_the_results": {"notes": ["The band edges are HSE06's, by our DFT code, 5.9 eV apart. Aligned by the mean electrostatic potential, HSE06's valence-band top lies 0.86 eV below r²SCAN's, and its conduction-band bottom 0.58 eV above r²SCAN's, whose gap is 4.42 eV with the supercell's settings. Unless it is said below, a deep level stays put while those edges move, so its depth changes by that edge's shift.", "The defect's levels aren't settled, since at a charge of −1 a run didn't finish or didn't settle.", "The study goes on without counting those runs of the defect, so none of the numbers below is settled. That leaves no calculated state at a charge of −1, though one there may be stable. It may lie far lower, so any formation energy below may be far too high, and any charge beyond those that were calculated is a guess. As the Fermi level rises through the gap, the defect's charge goes from +1 to 0. (+1/0) lies 3.92 eV above the valence-band top and 1.94 eV below the conduction-band bottom: its electron traps itself on a single Ti (one with 5 F and 1 O neighbours). That comes from the closed shell's own orbital, counted from the band edge, which avoids the self-interaction that spreads such a carrier. This level moves with that edge, so HSE06's shift is no part of its depth.", "At a charge of +1, it has 2 Ti at 2.01 to 2.12 Å and 1 Ba at 2.92 Å, where O had 2 Ti at 1.73 to 2.07 Å and 1 Ba at 2.90 Å. At a charge of 0 the defect has the trapped electron. 89% of its orbital is on one Ti. The Ti's bond to O, of 1.77 Å, lengthens by 0.14 Å, and its 5 bonds to F, of 1.87 to 2.01 Å, change by between −0.03 and +0.09 Å.", "Formation energy, not settled: −2.18 eV with the Fermi level in mid-gap (−5.11 eV at the valence-band top and −1.19 eV at the conduction-band bottom), under the conditions of growth that favour the defect most, with chemical potentials, counted from the elements at 0 K, of −4.35 eV for F and −4.30 eV for O, in equilibrium with solid BaTiOF₄ from the Materials Project and solid BaTiF₅ from our own calculations. Under the conditions that favour it least, it costs 1.83 eV more. Where the energy is below zero, the defect would form until it had moved the Fermi level. These energies put the crystal 7 meV per atom above its competing phases of other formulas, which is within the functional's error, so it is taken as level with them, which narrows the chemical potentials' range or fixes them.", "At a charge of 0 the defect can capture a hole from the valence-band top, which frees 3.92 eV. Its luminescence isn't settled, since its levels aren't, so these numbers are only for information. The atoms then move, by 2.5 amu^½ Å in mass-weighted distance, and give 1.40 eV to phonons, so the emission peaks at 2.52 eV. Of that relaxation, 0.52 eV is the correction for the cell's size, mostly for the ions' polarisation beyond it. The motion and its forces are only those within the cell. By the forces that set off that motion, the phonons' mean energy is 71 meV, and so the Huang–Rhys factor is 20. That makes the band 0.74 eV wide at half its height in the cold, and 0.79 eV at 300 K. The two states' parabolas cross 1.1 eV up, which is the classical barrier to capture without light. Any error in HSE06's gap passes into these energies.", "At a charge of −1 at least one starting structure didn't settle, or rearranged the whole cell, and is left out. At a charge of −1 the extra electrons spread widely from each of the search's usual starting structures that settled in PBEsol, whose conduction band lies too low. A DX centre isn't ruled out."]}, "run_times": {"this_property": ["Our DFT code, r²SCAN single point (20 atoms, 32 k-points): 17 s on 4 vCPUs (AMD EPYC).", "Our DFT code, HSE06 single point with band energies (20 atoms, 18 k-points, bands at 2 k-points): 73 s on 16 vCPUs (AMD EPYC).", "Our DFT code, r²SCAN single point with band energies (20 atoms, 60 k-points, bands at 4 k-points): 47 s on 4 vCPUs (AMD EPYC).", "Our DFT code, r²SCAN DFPT Γ-point phonons, permittivity and Born charges with their ground state (20 atoms, 32 k-points, further k-points of its own for the field's response): 53 s on 16 vCPUs (AMD EPYC).", "pydefect, finite-size charge corrections, 12 runs: 2 s each on 4 vCPUs (AMD EPYC), summing to 24 s.", "Its runs, timed or not, include those on the perfect crystal, and any on an element, but not those behind its hull of competing phases."]}}